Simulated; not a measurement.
{"formula": "Bi2PdIrO8", "space_group": "P2/m", "property": "Bader charges", "method": {"name": "r²SCAN, with Bader's analysis of the density", "program": "our DFT code", "known_error": "In our tests on over 100 crystals, our DFT code's and VASP's mean charges of an element differed by 0.01 e in the median, and by about 0.3 e at most, in perchlorates, where our DFT code's match a calculation with all the electrons."}, "notes": ["Sites are numbered by element in the order of the structure's list, and are given only where an element's atoms differ by 0.05 e or more.", "A Bader charge is not an oxidation state: in a salt it's usually smaller, and in an alloy it also counts how the atoms share the space.", "Our own script averages the atoms' charges, and gives any maximum of the density on a bond between two like atoms of a non-metal or metalloid to those atoms.", "Electrons between the atoms, as in an electride, count as an atom's unless the density has a maximum there.", "The values leave out spin–orbit coupling.", "The remaining notes are on the crystal's structure and ground state.", "Without a U, r²SCAN can turn an insulating oxide or halide with moments into a metal.", "The magnetic orders were compared without spin–orbit coupling, which is strong on Ir, and can change which is lowest.", "r²SCAN can give a metal moments that are too large, or that the real one lacks, and can choose the wrong order."], "structure": {"cell": {"a": 4.852, "b": 6.651, "c": 4.885, "beta": 90.67}, "sites": [["Bi", "2i", 0, 0.2473, 0], ["Pd", "1g", 0.5, 0, 0.5], ["Ir", "1h", 0.5, 0.5, 0.5], ["O", "2m", 0.2145, 0, 0.201], ["O", "2n", 0.2343, 0.5, 0.2135], ["O", "4o", 0.3179, 0.2575, 0.6647]], "relaxed_in": "r²SCAN", "starting_structure": "a calculated one from the Alexandria database"}, "values": {"mean_charges_e": {"Bi": 2.22, "Pd": 1.43, "Ir": 2.05, "O": -0.99}, "charges_of_unlike_sites_e": {"O1": -1.05, "O2": -1.02, "O3": -0.94}, "mean_basin_volumes_Å3": {"Bi": 15.4, "Pd": 12.5, "Ir": 12.2, "O": 12.8}}, "ground_state": {"method": "r²SCAN", "program": "our DFT code", "energy_above_hull_meV_per_atom": 118, "magnetic_order": "antiferromagnetic"}, "run_times": {"this_property": ["Our DFT code, r²SCAN single point with Bader charges (24 atoms, 288 k-points, spin-polarised): 58 s on 16 vCPUs (Intel Xeon)."]}}